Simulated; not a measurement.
{"what": "The passage of one Bi atom through monolayer h-BN with a 21.8° tilt boundary of pentagons and heptagons, with N–N bonds.", "series": ["Metals through monolayer h-BN with a 21.8° tilt boundary of pentagons and heptagons, with N–N bonds (the metal changes)", "Bi through openings in monolayer h-BN (the opening changes)"], "method": "Plane-wave PAW DFT in our DFT code, with a smooth cutoff about 510 eV, Gaussian smearing of 0.01 eV, a dipole correction and a search for lower electronic states at each minimum and top. Structures, and every value that names no other method, are from r²SCAN+rVV10 on Γ alone, at its own lattice constant. The values of HSE06+rVV10, rev-vdW-DF2, RPBE are single points at those structures, and not their own minima or saddles. HSE06's rVV10 has our DFT code's own fitted damping. RPBE has no dispersion. The periodic cell is neutral, with one guest, and the sheet free-standing, with no substrate, metal film or field. Energies are static, with no zero-point or thermal terms, and with collinear spin and no spin–orbit coupling.", "search": "The learned potential PET-MAD-S 1.6 proposed the structures: it dropped the atom on up to ten spots of each face (or of one, where they're alike) and put it at 16 random places in the sheet, all within 2.3 Å of the defect's middle, and relaxed 11 ways through, of which 1 had its minima relaxed in DFT. The minima and tops given here were then relaxed in r²SCAN+rVV10, with every atom free and the cell fixed, the tops by a climbing elastic band. The atom was also dropped into the widest channel in r²SCAN+rVV10 itself. The path is the lowest over all those hops, which may be joined through copies by symmetry. Hops that looked far lower than the highest weren't climbed. No path was tried on which the atom stays behind in place of one of the sheet's, so a lower route may exist.", "lab_check": "The barriers are unchecked, as we found no measured one for a metal's passage through a known opening. Against related measurements, mostly on supported sheets or bulk crystals, r²SCAN+rVV10 missed two of our marks. Taking a top under the free atom's energy plus 0.3 eV as passable, it gave 4 of 5 reported outcomes (3 of them inferred with DFT's help), but not the only one that was blocked, Au at bilayer silica. For K on graphene it gave a binding 46% (0.46 eV) stronger, and a height just over 7% lower, than those on graphite, against marks of 25% and 7%. It met our marks on 6 bond lengths in graphene's holes (1.2% off on average; 4 are EXAFS fits of N-doped carbon powders) and on adatoms' sites and magnetism (5 of 6 right, but not Co's site).", "known_errors": "The search can miss a lower path or minimum. A second one, with other random starts and twice the effort, moved 5 of 58 random cases' barriers by over 0.1 eV: one down by 0.4 eV (53%), and four up by 8 to 14%. Another learned potential led DFT to a barrier over 0.1 eV lower in 2 of 27 (by 4 to 5%), and to such a deeper minimum in 1 of 28 (by 7% of its binding). Cells about twice as large moved 10 barriers by 0.05 eV on average (1.5% of their mean, but 45% of the smallest), and their binding energies by up to 7%, though the cases that depend most on the k-mesh weren't among them. In 4 cases VASP, on the same structures, differed by up to 0.02 eV in the barrier (at most 8%) and up to 0.13 eV in the binding energy (29% of that one).", "definitions": "A minimum counts if the guest has pulled none of the sheet's atoms from its place and lies within 3.1 Å of the defect's axis, or else only where no other was found. A landing is the lowest such one that an atom dropped from that side relaxed into, which can lie within the sheet, or at which the proposed paths stopped at over 0.5 Å from the middle on that side, if the way from there has the same top. A barrier is the path's top over that landing, so it leaves out the energy to get away again afterwards. The binding energy is the free atom's and the empty sheet's, less that of the deepest minimum that counts, which needn't lie on the path. A height is over the sheet's middle plane, as that lies about the atom. The solid metal is rhombohedral Bi.", "empty_sheet": {"cell": "B48N48", "unstrained_lattice_constant_A": 2.499, "faces_are_alike": false, "widest_straight_channel_radius_to_the_nuclei_A": 1.58, "buckling_A": 2.12, "cell_moment_muB": {"r²SCAN+rVV10": 0.0, "HSE06+rVV10": 0.0, "rev-vdW-DF2": 0.0, "RPBE": 0.0}, "highest_filled_and_lowest_empty_level_from_the_upper_vacuum_eV": {"r²SCAN+rVV10": [-5.38, -2.06], "HSE06+rVV10": [-5.95, -1.81]}, "about": "The cell holds two opposed boundaries, 9.7 Å apart, and its sides were relaxed before the guest came. The second has the other element's like bonds, and the levels can be its."}, "free_atom_moment_muB": {"r²SCAN+rVV10": 3.0, "HSE06+rVV10": 3.0, "rev-vdW-DF2": 3.0, "RPBE": 3.0}, "outcome": "In r²SCAN+rVV10 the cell's moment is 3 μB at the upper landing and 1 at the top, so the barrier assumes that the spin changes freely on the way.", "energies": {"barrier_from_above_eV": {"r²SCAN+rVV10": 5.32, "HSE06+rVV10": 5.6, "rev-vdW-DF2": 4.79, "RPBE": 4.57}, "barrier_from_below_eV": {"r²SCAN+rVV10": 5.46, "HSE06+rVV10": 5.59, "rev-vdW-DF2": 5.18, "RPBE": 4.92}, "binding_energy_eV": {"r²SCAN+rVV10": 0.38, "HSE06+rVV10": 0.23, "rev-vdW-DF2": 0.63, "RPBE": 0.26}, "top_over_the_free_atom_eV": {"r²SCAN+rVV10": 5.08, "HSE06+rVV10": 5.36, "rev-vdW-DF2": 4.55, "RPBE": 4.67}, "deepest_minimum_over_the_solid_metal_eV": {"r²SCAN+rVV10": 2.17}, "top_over_the_solid_metal_eV": {"r²SCAN+rVV10": 7.63}, "deepest_minimum_over_an_adatom_on_the_perfect_sheet_eV": {"r²SCAN+rVV10": -0.2, "HSE06+rVV10": -0.05, "rev-vdW-DF2": -0.46, "RPBE": -0.37}, "top_over_an_adatom_on_the_perfect_sheet_eV": {"r²SCAN+rVV10": 5.26, "HSE06+rVV10": 5.54, "rev-vdW-DF2": 4.73, "RPBE": 4.55}}, "agreement": {"barrier_from_above": "The 4 functionals span 1.03 eV (19% of r²SCAN+rVV10's value), and agree on the sign.", "binding_energy": "The 4 functionals span 0.40 eV (105% of r²SCAN+rVV10's value), and agree on the sign.", "top_over_the_free_atom": "The 4 functionals span 0.81 eV (16% of r²SCAN+rVV10's value), and agree on the sign."}, "rates": {"about": "log₁₀ of the passages a second of an atom at the upper landing, by Arrhenius's law with an assumed, and not calculated, attempt frequency of 10¹³ per second. It leaves out getting away on the far side, and the atom's leaving by easier ways.", "at_100_C": {"r²SCAN+rVV10": -58.9, "HSE06+rVV10": -62.6, "rev-vdW-DF2": -51.7, "RPBE": -48.7, "spread_in_decades": 13.9}, "at_400_C": {"r²SCAN+rVV10": -26.8, "HSE06+rVV10": -28.9, "rev-vdW-DF2": -22.9, "RPBE": -21.2, "spread_in_decades": 7.7}}, "landing_from_above": {"height_A": 3.45, "nearest_neighbours_A": {"B": [3.74, 3.76], "N": [3.76, 3.77]}, "guest_hirshfeld_moment_muB": 2.8, "guest_bader_charge_e": 0.04, "largest_move_of_a_sheet_atom_A": 0.05, "cell_moment_muB": {"r²SCAN+rVV10": 3.0, "HSE06+rVV10": 3.0, "rev-vdW-DF2": 3.0, "RPBE": 3.0}, "highest_filled_and_lowest_empty_level_from_the_upper_vacuum_eV": {"r²SCAN+rVV10": [-5.39, -2.87], "HSE06+rVV10": [-5.76, -2.94]}}, "landing_from_below": {"height_A": -2.29, "nearest_neighbours_A": {"N": [2.12, 2.12]}, "guest_hirshfeld_moment_muB": 0.83, "guest_bader_charge_e": 1.06, "sheet_bonds_opened": ["N–N from 1.43 to 2.67 Å"], "largest_move_of_a_sheet_atom_A": 1.2, "cell_moment_muB": {"r²SCAN+rVV10": 1.0, "HSE06+rVV10": 1.0, "rev-vdW-DF2": 1.0, "RPBE": 1.0}, "highest_filled_and_lowest_empty_level_from_the_upper_vacuum_eV": {"r²SCAN+rVV10": [-5.31, -3.52], "HSE06+rVV10": [-5.66, -3.49]}}, "top_of_the_path": {"height_A": -0.31, "nearest_neighbours_A": {"N": [2.07, 2.16, 2.21], "B": [2.14, 2.4]}, "guest_hirshfeld_moment_muB": 0.53, "guest_bader_charge_e": 1.24, "sheet_bonds_opened": ["N–N from 1.43 to 2.99 Å", "B–N from 1.48 to 3.44 Å"], "largest_move_of_a_sheet_atom_A": 2.09, "cell_moment_muB": {"r²SCAN+rVV10": 1.0, "HSE06+rVV10": 1.0, "rev-vdW-DF2": 1.0, "RPBE": 1.0}, "highest_filled_and_lowest_empty_level_from_the_upper_vacuum_eV": {"r²SCAN+rVV10": [-4.82, -3.68], "HSE06+rVV10": [-5.19, -3.56]}, "energy_of_bending_the_sheet_alone_eV": 10.18}, "path": {"about": "From above to below, in r²SCAN+rVV10. Energies count from the landing from above, and the images' include the smearing's entropy.", "steps": [{"minimum_eV": 0.0, "height_A": 3.45, "nearest_neighbours_A": {"B": [3.74, 3.76], "N": [3.76, 3.77]}}, {"hop": "not climbed, as it looked far lower than the highest"}, {"minimum_eV": 0.01, "height_A": 3.39, "nearest_neighbours_A": {"N": [3.55, 3.55], "B": [3.8, 3.81, 3.87, 3.88]}}, {"hop": "climbed", "top_eV": 5.32, "images_height_A": [3.39, 3.57, 3.33, 2.22, 1.98, 1.31, -0.31, -1.85, -2.29], "images_eV": [0.01, 0.04, 0.08, 1.99, 1.64, 3.63, 5.32, 1.72, -0.14], "images_cell_moment_muB": [3.0, 3.0, 3.0, 1.0, 1.0, 1.0, 1.0, 1.0, 1.0], "its_dips_relaxed": [{"minimum_eV": -0.14, "height_A": 2.28, "nearest_neighbours_A": {"N": [2.12, 2.12]}}]}, {"minimum_eV": -0.14, "height_A": -2.29, "nearest_neighbours_A": {"N": [2.12, 2.12]}}], "crosses_this_far_from_the_axis_A": 0.4}, "structures": {"about": "Cartesian positions in Å, from r²SCAN+rVV10, of the guest and of 24 of the sheet's atoms about its way.", "cell": [[13.253, 0.0, 0.0], [0.0, 19.338, 0.0], [0.0, 0.0, 14.0]], "empty": ["N -3.33 2.40 -0.68", "B -2.83 1.11 -0.91", "N -1.46 0.71 -0.86", "N 0.97 1.36 -0.62", "B -0.44 1.68 -0.63", "N -0.94 3.06 -0.43", "B 1.88 2.52 -0.53", "B 3.79 -1.11 -0.91", "B -2.35 -3.40 -0.40", "N 3.30 2.40 -0.68", "N -0.94 -3.06 -0.43", "N 2.93 0.00 -1.04", "B 3.79 1.11 -0.91", "B -0.01 -4.13 -0.19", "N -1.46 -0.71 -0.86", "B -0.44 -1.68 -0.63", "N 0.97 -1.36 -0.62", "B 1.54 0.00 -0.78", "N 1.41 -3.86 -0.24", "B 1.88 -2.52 -0.53", "N 3.30 -2.40 -0.68", "N -3.33 -2.40 -0.68", "B -2.83 -1.11 -0.91", "N -3.70 0.00 -1.04"], "landing_from_above": ["Bi -2.56 -0.02 2.63", "N -3.33 2.39 -0.70", "B -2.83 1.11 -0.95", "N -1.46 0.71 -0.91", "N 0.97 1.36 -0.63", "B -0.44 1.68 -0.65", "N -0.94 3.06 -0.44", "B 1.87 2.52 -0.53", "B 3.79 -1.11 -0.90", "B -2.35 -3.40 -0.39", "N 3.30 2.39 -0.68", "N -0.94 -3.05 -0.43", "N 2.93 0.00 -1.04", "B 3.79 1.11 -0.91", "B -0.01 -4.13 -0.17", "N -1.46 -0.72 -0.90", "B -0.44 -1.68 -0.64", "N 0.97 -1.36 -0.62", "B 1.54 0.00 -0.78", "N 1.41 -3.85 -0.22", "B 1.87 -2.52 -0.51", "N 3.30 -2.39 -0.66", "N -3.33 -2.39 -0.69", "B -2.83 -1.11 -0.94", "N -3.70 0.00 -1.09"], "landing_from_below": ["Bi -0.88 -0.01 -3.42", "N -3.31 2.33 -0.61", "B -2.81 1.21 -1.36", "N -1.47 1.33 -1.89", "N 0.91 1.40 -0.92", "B -0.49 1.90 -1.03", "N -0.94 3.08 -0.32", "B 1.85 2.53 -0.63", "B 3.78 -1.11 -1.00", "B -2.36 -3.37 -0.25", "N 3.29 2.39 -0.75", "N -0.94 -3.08 -0.30", "N 2.90 0.00 -1.16", "B 3.78 1.10 -1.00", "B 0.00 -4.12 -0.03", "N -1.47 -1.34 -1.88", "B -0.49 -1.90 -1.02", "N 0.91 -1.40 -0.91", "B 1.47 0.00 -1.04", "N 1.40 -3.84 -0.21", "B 1.85 -2.53 -0.63", "N 3.29 -2.39 -0.75", "N -3.31 -2.33 -0.60", "B -2.81 -1.22 -1.35", "N -3.62 0.00 -1.42"], "top_of_the_path": ["Bi -0.05 -0.44 -1.89", "N -3.24 2.40 -0.69", "B -2.71 1.19 -1.32", "N -1.34 1.28 -1.77", "N 1.08 2.01 -1.43", "B -0.41 2.24 -1.33", "N -0.88 3.39 -0.63", "B 2.00 2.91 -0.78", "B 3.68 -1.08 -1.31", "B -2.49 -3.67 -0.77", "N 3.40 2.54 -0.71", "N -1.12 -3.71 -1.25", "N 2.96 0.21 -1.48", "B 3.86 1.23 -1.01", "B -0.08 -4.49 -0.63", "N -1.65 -1.62 -2.46", "B -0.69 -2.73 -2.16", "N 0.72 -2.45 -2.38", "B 1.70 0.78 -1.75", "N 1.34 -4.16 -0.76", "B 1.75 -2.98 -1.52", "N 3.18 -2.45 -1.25", "N -3.39 -2.54 -1.03", "B -2.86 -1.36 -1.67", "N -3.52 -0.05 -1.37"]}, "run_times": ["relaxation with r²SCAN+rVV10 in our DFT code (2 atoms): 4 s on 8 vCPUs (AMD EPYC).", "starting structures, relaxed by the learned potential PET-MAD-S 1.6 (96 atoms): 104 s on 4 vCPUs (AMD EPYC).", "relaxation with r²SCAN+rVV10 in our DFT code (96 atoms): 42 s on 16 vCPUs (AMD EPYC).", "r²SCAN+rVV10 relaxations in our DFT code, with searches for lower electronic states, 13 runs (96 to 97 atoms): 32 to 5,965 s each on 16 vCPUs (AMD EPYC, Intel Xeon).", "a search for resting places and paths, by the learned potential PET-MAD-S 1.6 (97 atoms): 2,118 s on 8 vCPUs (Intel Xeon).", "r²SCAN+rVV10 climbing elastic band in our DFT code, with a search for lower electronic states at its top (97 atoms): 4,229 s on 16 vCPUs (Intel Xeon).", "single points in our DFT code, with searches for lower electronic states, by r²SCAN+rVV10, rev-vdW-DF2, RPBE, 5 runs (1 to 97 atoms): 55 to 445 s each on 16 vCPUs (AMD EPYC, Intel Xeon).", "HSE06+rVV10 single point in our DFT code, started from r²SCAN+rVV10's, with searches for lower electronic states, 3 runs (97 atoms): 21 to 28 s each on one H100.", "single points in our DFT code, with searches for lower electronic states, by r²SCAN+rVV10 (96 atoms): 218 s on 16 vCPUs (AMD EPYC).", "HSE06+rVV10 single point in our DFT code, started from r²SCAN+rVV10's, with searches for lower electronic states, 2 runs (1 to 96 atoms): 16 to 18 s each on one H200.", "r²SCAN+rVV10 relaxation of the solid metal in our DFT code (2 atoms): 11 s on 8 vCPUs (AMD EPYC)."]}